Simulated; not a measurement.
{"formula": "YBiPdSe3", "space_group": "Cmcm", "property": "band gap", "method": {"name": "HSE06, without phonons or spin–orbit coupling, but for the values that name the coupling", "program": "dft", "known_error": "In our tests on nine compounds of Pd, Pt or Ir without moments, none an oxide, fluoride or chloride, HSE06 missed the measured gap by 0.3 eV on average, either way."}, "notes": ["HSE06's band edges were sought on its k-mesh, at points where the ground state's bands lie at or near their edges, and where its own levels pointed to a narrower gap. So a place that symmetry doesn't fix is usually taken from those bands, and is only rough.", "The change that spin–orbit coupling makes to the gap is from HSE06 made self-consistent with it.", "Coordinates of k are in the reciprocal axes of the conventional cell."], "caution": "Some of these results are doubtful; see the notes after them.", "values": {"band_gap_eV": 0.06, "gap_type": "indirect", "valence_top_at": "Γ", "conduction_bottom_at": "near k = (0.27, 1, 0)", "least_direct_gap_eV": 0.96, "least_direct_gap_at": "near k = (0, 0.57, 0)", "band_gap_with_spin_orbit_eV": 0.0}, "structure": {"cell": {"a": 3.961, "b": 13.757, "c": 10.749}, "sites": [["Y", "4a", 0, 0, 0], ["Bi", "4c", 0, 0.1967, 0.25], ["Pd", "4c", 0, 0.5546, 0.25], ["Se", "4c", 0, 0.9256, 0.25], ["Se", "8f", 0, 0.3527, 0.5429]], "relaxed_in": "r²SCAN+rVV10", "starting_structure": "a calculated one from the Open Quantum Materials Database"}, "ground_state": {"method": "r²SCAN+rVV10", "program": "dft", "energy_above_hull_meV_per_atom": 105, "band_gap_eV": 0.0, "band_gap_with_spin_orbit_eV": 0.0, "magnetic_order": "none"}, "notes_on_the_results": {"notes": ["With the coupling, any gap is under 0.05 eV.", "The remaining notes are on the crystal's structure and ground state.", "The ground state's bands, in r²SCAN+rVV10, touch or overlap only slightly, and that functional can close a real gap.", "Spin–orbit coupling takes the ground state's density of states at the Fermi level from 0.04 to 0.08 per eV per atom."]}, "run_times": {"this_property": ["HSE06 single point with band energies, 9 runs (12 atoms): from 23 s (12 k-points, bands at 4 k-points) to 1.9 min (48 k-points, bands at 6 k-points) on 16 vCPUs (Intel Xeon), summing to 9.9 min.", "HSE06 single point, 3 runs (12 atoms): from 12 s (12 k-points) to 58 s (81 k-points) on 16 vCPUs (Intel Xeon), summing to 1.8 min.", "HSE06+SOC single point with band energies (12 atoms, 48 k-points, bands at 2 k-points): 4.4 min on 32 vCPUs (Intel Xeon).", "Together these used 5.5 vCPU-hours."]}}